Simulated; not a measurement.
{"formula": "La3Pt7Au2", "space_group": "R-3m", "property": "plasma frequency and Fermi velocity", "method": {"name": "r²SCAN", "program": "The DFT code and BoltzTraP2 26.3.1", "known_error": "In our tests on 28 metals, its plasma frequencies missed the measured ones by 13% in the median and were mostly too high, most of all in the magnets Fe and FeSn, at 1.7 and 2.6 times the measured."}, "notes": ["BoltzTraP2 interpolated the bands from 663 irreducible k-points. The sums over the Fermi surface are at 300 K, without spin–orbit coupling. The plasma frequency is Drude's, unscreened. All electrons are taken to have one mean free path λ, which isn't calculated. Correlations that make electrons heavier are left out."], "structure": {"cell": {"a": 5.522, "c": 26.955}, "sites": [["La", "3a", 0, 0, 0], ["La", "6c", 0, 0, 0.1395], ["Pt", "3b", 0, 0, 0.5], ["Pt", "18h", 0.1651, 0.8349, 0.248], ["Au", "6c", 0, 0, 0.3333]], "relaxed_in": "r²SCAN", "starting_structure": "a calculated one from the Alexandria database"}, "values": {"plasma_frequency_eV": 2.72, "rms_fermi_velocity_1e5_m_per_s": 3.13, "resistivity_times_mean_free_path_1e-16_ohm_m2": 23.3, "lowest_plasma_frequency_eV": 2.57, "highest_plasma_frequency_eV": 3.01, "resistivity_times_mean_free_path_along_best_axis_1e-16_ohm_m2": 18.5, "resistivity_times_mean_free_path_along_worst_axis_1e-16_ohm_m2": 26.7}, "ground_state": {"method": "r²SCAN", "program": "dft", "energy_above_hull_meV_per_atom": 31, "magnetic_order": "none"}, "notes_on_the_results": {"notes": ["The plasma frequency is 2.57 eV in the ab plane and 3.01 along c, with a root mean square of 2.72. On their own k-mesh, these sums have 0.57 states per eV and atom at the Fermi level.", "The resistivity times λ is 26.7 × 10⁻¹⁶ Ω m² in the ab plane and 18.5 along c, with a harmonic mean of 23.3."]}, "run_times": {"this_property": ["r²SCAN single point with band energies (12 atoms, 196 k-points, bands at 42 k-points): 19 s on 4 vCPUs (AMD EPYC).", "r²SCAN single point with band energies, 6 runs (12 atoms, 196 k-points): from 12 s (bands at 98 k-points) to 38 s (bands at 663 k-points) on 16 vCPUs, summing to 2.8 min.", "BoltzTraP2, band interpolation and Boltzmann transport, 4 runs (12 atoms, 8 bands): from 3 s (42 irreducible k-points) to 6 s (663 irreducible k-points) on 4 vCPUs (AMD EPYC), summing to 17 s.", "Together these used 47 vCPU-minutes."]}}